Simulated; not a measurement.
{"formula": "Ba8BiSb3Br4", "space_group": "R-3m", "property": "Bader charges", "method": {"name": "r²SCAN+rVV10, with Bader's analysis of the density", "program": "our DFT code", "known_error": "In our tests on over 100 crystals, our DFT code's and VASP's mean charges of an element differed by 0.01 e in the median, and by about 0.3 e at most, in perchlorates, where our DFT code's match a calculation with all the electrons."}, "notes": ["A Bader charge is not an oxidation state: in a salt it's usually smaller, and in an alloy it also counts how the atoms share the space.", "Our own script averages the atoms' charges, and gives any maximum of the density on a bond between two like atoms of a non-metal or metalloid to those atoms.", "The values leave out spin–orbit coupling.", "The remaining notes are on the crystal's structure and ground state.", "The ground state's two gaps alone don't show whether spin–orbit coupling has inverted the bands.", "Without spin–orbit coupling, the gap in r²SCAN+rVV10 of a compound of Pb, Bi or Po can be far wider than the real one, as it is in PbTe and Bi₂Te₃.", "With spin–orbit coupling a gap in r²SCAN+rVV10 is usually too narrow, unless the bands are inverted, so it needn't be nearer the real one than the gap without."], "values": {"mean_charges_e": {"Ba": 1.35, "Bi": -1.79, "Sb": -1.84, "Br": -0.87}, "mean_basin_volumes_Å3": {"Ba": 31.4, "Bi": 60.5, "Sb": 59.0, "Br": 44.9}}, "structure": {"cell": {"a": 10.035, "c": 22.983}, "sites": [["Ba", "6c", 0, 0, 0.2546], ["Ba", "18h", 0.1656, 0.8344, 0.5876], ["Bi", "3a", 0, 0, 0], ["Sb", "9e", 0.5, 0, 0], ["Br", "3b", 0, 0, 0.5], ["Br", "9d", 0.5, 0, 0.5]], "relaxed_in": "r²SCAN+rVV10", "starting_structure": "a calculated one from the Alexandria database"}, "ground_state": {"method": "r²SCAN+rVV10", "program": "our DFT code", "energy_above_hull_meV_per_atom": 34, "magnetic_order": "none"}, "run_times": {"this_property": ["Our DFT code, r²SCAN+rVV10 single point with Bader charges (16 atoms, 4×4×4 k-mesh): 54 s on 4 vCPUs (Intel Xeon)."]}}